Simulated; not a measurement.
{"formula": "CaFeAgP", "space_group": "P4/nmm", "property": "magnetocrystalline anisotropy and orbital moments", "method": {"name": "r²SCAN with spin–orbit coupling, in the projected form, by second variation, summed by tetrahedra", "program": "dft", "known_error": "On 20 ferromagnetic metals in our tests, given their measured structures and orders, it had the measured easy direction for 16 and the anisotropy constant within a factor of two for 10, but another order can reverse its sign. r²SCAN has no unique form for spins that can tilt. On 60 random magnets with small cells, in the DFT code but with smearing, older PAW data and coarser k-meshes, the spin–orbit part in its multicollinear form, which we trust less, differed from the projected form's by a median of 21%, and had the other sign for 6. In the projected form, second variation came within 10% of self-consistent runs for 56 of the 58 of those that had both."}, "notes": ["In the calculated order, spins are opposed in half of the Fe–Fe pairs at 2.69 Å and in all at 3.80 Å. The real crystal's pattern can be another.", "The anisotropy is for 0 K, and includes the dipolar energy. We haven't tested the orbital moments against measurements.", "The remaining notes are on the crystal's structure and ground state.", "r²SCAN puts the magnetic metals Cr, Fe and Co too low in energy beside many of their compounds, so one that has been made can seem unstable, most of all where that element is among its competing phases.", "In square sheets of Fe in tetrahedra, r²SCAN gives moments that are too large, and often a gap. Real crystals with such sheets are mostly metals, with smaller moments or, as in FeSe and LiFeAs, no magnetic order.", "r²SCAN can give a metal moments that are too large, or that the real one lacks, and can choose the wrong order."], "caution": "The crystal's structure or ground state is in some doubt; see the notes after the results.", "values": {"anisotropy_constant_MJ_per_m3": 0.31, "anisotropy_energy_meV_per_magnetic_atom": 0.15, "easy_axis": "[1 −1 0]", "hard_axis": "[110]", "direction_is_clear_of_the_k_point_error": true, "orbital_moments_μB": {"spins along [1 −1 0]": {"Fe": 0.06}, "spins along c": {"Fe": 0.049}}}, "structure": {"origin_choice": 2, "cell": {"a": 3.805, "c": 10.518}, "sites": [["Ca", "2c", 0.25, 0.25, 0.249], ["Fe", "2a", 0.75, 0.25, 0], ["Ag", "2b", 0.75, 0.25, 0.5], ["P", "2c", 0.25, 0.25, 0.8759]], "relaxed_in": "r²SCAN", "starting_structure": "a calculated one from the Alexandria database"}, "ground_state": {"method": "r²SCAN", "program": "dft", "energy_above_hull_meV_per_atom": 102, "magnetic_order": "antiferromagnetic"}, "notes_on_the_results": {"notes": ["Spin–orbit coupling is added to the collinear state by second variation. In r²SCAN the spin moments within atomic spheres are Fe ±2.41 μB.", "The easiest direction is [1 −1 0]. Spins along c cost 0.148 meV per magnetic atom more, and along [110], the hardest, 0.199. The barrier between the first two is K = 0.311 MJ/m³, to within about 0.006 from the k-points and how they are summed. The order has less symmetry than the crystal, and these directions are for one of its domains.", "In meV per magnetic atom, the energy along c less that along [1 −1 0] is made of +0.121 from spin–orbit coupling in second variation with smearing, −0.006 from removing the smearing and +0.033 from the dipolar fields between the atoms (without a sample's shape). Half the change in each element's spin–orbit energy is Ca +0.002, Fe +0.100, Ag +0.006, P +0.013. That splits what two elements cause together equally between them, and would add up to the first part if second order were exact.", "Orbital moments are means over a site's atoms, projected on orthogonalised (Löwdin) atomic orbitals, in second variation, and positive where parallel to the atom's spin.", "The dipolar part is summed over the spin density of the run without spin–orbit coupling. It leaves out each atom's field on itself, taking an atom to be all the points that lie nearest to it. With touching spheres as the atoms, it would be +0.031 meV per magnetic atom, in place of +0.033.", "In its projected form, r²SCAN sees the spin density only along the direction that is being tested, so a tilt of the spins away from that direction has no exchange field.", "The finest k-mesh has 1,024 points. The directions' energies are summed on it by tetrahedra, which have no smearing but converge more slowly with the k-mesh. The density, the spin and orbital moments and the elements' shares have a Gaussian smearing of 0.1 eV. The PAW data and the cutoff, of 561 eV, are the defaults of the DFT code.", "The remaining notes are on the crystal's structure and ground state.", "In its magnetic order, a distortion strains the crystal by up to 0.9%, which is averaged out in the structure that is given."]}, "run_times": {"this_property": ["r²SCAN single point (16 atoms, 128 k-points, spin-polarised): 42 s on 8 vCPUs (Intel Xeon).", "NumPy and SciPy, dipolar sum over the spin density: 9 s on 8 vCPUs (Intel Xeon).", "r²SCAN single point with force-theorem magnetic anisotropy, continued from the converged state, 2 runs (16 atoms, 128 k-points, spin-polarised): 2.4 min and 9.5 min (1,024-point k-mesh for the non-self-consistent bands) on 8 vCPUs (Intel Xeon).", "Together these used 1.7 vCPU-hours."]}}